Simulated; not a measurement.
{"formula": "TlSb(AsO4)2", "space_group": "P-3", "property": "band gap", "method": {"name": "HSE06, without phonons or spin–orbit coupling, but for the values that name the coupling", "program": "dft", "known_error": "In our tests on 31 oxides and halides of Zn, Cd, Ga, In, Ge, Sn or Sb, HSE06's gap was nearly always narrower than the measured one, by 0.55 eV on average."}, "notes": ["HSE06's band edges were sought on its k-mesh, at points where the ground state's bands lie at or near their edges, and where its own levels pointed to a narrower gap. So a place that symmetry doesn't fix is usually taken from those bands, and is only rough.", "The change that spin–orbit coupling makes to the gap is from HSE06 made self-consistent with it.", "Coordinates of k are in the reciprocal axes of the conventional cell."], "structure": {"cell": {"a": 4.949, "c": 8.896}, "sites": [["Tl", "1a", 0, 0, 0], ["Sb", "1b", 0, 0, 0.5], ["As", "2d", "1/3", "2/3", 0.297], ["O", "2d", "1/3", "2/3", 0.1137], ["O", "6g", 0.0261, 0.3319, 0.3679]], "relaxed_in": "r²SCAN", "starting_structure": "a calculated one, made by putting other elements into a structure from the Materials Project or the Crystallography Open Database and relaxing it with the learned potential PET-OMat"}, "values": {"band_gap_eV": 3.56, "gap_type": "indirect", "valence_top_at": "near k = (0.67, −0.33, 0.2)", "conduction_bottom_at": "A", "least_direct_gap_eV": 4.55, "least_direct_gap_at": "near k = (0.1, −0.05, 0.49)", "band_gap_with_spin_orbit_eV": 3.55, "least_direct_gap_with_spin_orbit_eV": 4.54}, "ground_state": {"method": "r²SCAN", "program": "dft", "energy_above_hull_meV_per_atom": 0, "band_gap_eV": 2.76, "band_gap_with_spin_orbit_eV": 2.75, "magnetic_order": "none"}, "run_times": {"this_property": ["HSE06 single point with band energies, 2 runs (12 atoms): 14 s (32 k-points, bands at 2 k-points) and 55 s (75 k-points, bands at 5 k-points) on 16 vCPUs.", "HSE06+SOC single point with band energies (12 atoms, 32 k-points, bands at 2 k-points): 1.7 min on 16 vCPUs (AMD EPYC).", "Together these used 46 vCPU-minutes."]}}